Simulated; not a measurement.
{"material": "amorphous Hf₃₁Y₂₉Zr₂₆Al₁₄ oxide", "nominal_atomic_percent": {"Al": 5.03, "Hf": 11.13, "O": 64.09, "Y": 10.41, "Zr": 9.34}, "how_its_cells_were_made": "The learned potential PET-MAD-S 1.6 cooled 6 melts of about 101 atoms (starting temperature 4400 to 4500 K) at 98 to 99 K/ps, with its pressure corrected to DFT's, to 45% of their starting temperature, and then to 300 K in a few ps. VASP, in r²SCAN+rVV10 without spin, then relaxed each glass's atoms and volume at 0 K. Springs kept the hot anions from pairing. So fast a quench leaves more disorder than a real glass has, and the composition may really crystallise or unmix.", "cell": "Number 3 of 6. One cell's values scatter about the glass's.", "atoms_in_the_cell": {"Al": 5, "Hf": 12, "O": 63, "Y": 9, "Zr": 9}, "structure": {"method": "A learned potential's quench, last relaxed in r²SCAN+rVV10 by our DFT code.", "cubic_cell_side_angstrom": 10.753, "positions_angstrom": {"Al": [[10.7, 6.48, 10.64], [7.33, 8.45, 9.44], [8.4, 0.69, 6.37], [5.71, 6.23, 7.93], [8.24, 6.16, 7.26]], "Hf": [[7.17, 0.02, 2.14], [5.99, 2.74, 0.62], [4.38, 2.52, 3.74], [5.78, 5.71, 4.55], [9.44, 5.72, 4.38], [0.48, 6.14, 7.52], [10.42, 0.65, 2.76], [3.33, 1.62, 8.53], [0.26, 2.42, 8.31], [7.9, 2.69, 3.69], [4.72, 10.42, 0.03], [7.4, 8.58, 4.92]], "O": [[6.6, 0.68, 0.28], [2.54, 6.69, 7.56], [4.34, 1.72, 10.4], [7.13, 7.55, 0.19], [6.09, 9.99, 5.46], [1.65, 8.67, 9.83], [7.32, 8.93, 2.97], [9.75, 3.15, 9.72], [0.2, 0.28, 4.79], [8.05, 3.03, 1.27], [5.27, 7.71, 4.73], [4.64, 6.45, 9.3], [1.12, 4.18, 7.42], [10.75, 5.08, 3.11], [8.55, 9.65, 9.11], [3.96, 2.96, 1.84], [6.93, 2.73, 9.49], [7.62, 2.12, 5.57], [0.34, 9.48, 2.43], [0.85, 7.04, 1.34], [5.99, 4.7, 0.19], [2.73, 10.69, 0.82], [9.4, 6.11, 8.65], [9.94, 8.05, 10.48], [4.67, 1.29, 7.02], [5.84, 9.42, 9.31], [7.78, 4.71, 3.9], [1.11, 5.89, 9.51], [0.11, 1.71, 1.07], [9.37, 7.67, 3.98], [1.91, 2.53, 9.71], [5.4, 3.68, 5.03], [3.64, 10.37, 8.85], [4.05, 3.55, 8.19], [4.32, 8.49, 7.16], [9.51, 5.45, 0.68], [1.18, 6.77, 5.38], [7.01, 4.94, 7.82], [7.07, 7.44, 7.99], [2.47, 9.41, 5.25], [3.52, 5.66, 4.45], [4.8, 5.87, 6.5], [6.21, 1.94, 2.73], [9.56, 1.66, 7.27], [4.0, 8.41, 0.22], [7.51, 6.63, 5.58], [8.76, 9.75, 5.84], [1.85, 1.48, 7.12], [2.93, 8.02, 2.84], [5.23, 10.13, 1.94], [9.65, 5.46, 6.31], [2.69, 2.89, 4.79], [5.72, 6.12, 2.63], [0.09, 8.27, 7.34], [1.48, 3.97, 1.15], [9.86, 2.71, 3.3], [8.91, 10.43, 1.19], [3.44, 5.82, 0.9], [8.45, 0.67, 3.54], [7.16, 0.64, 7.69], [1.71, 1.28, 2.99], [0.02, 0.51, 9.26], [4.01, 0.71, 4.31]], "Y": [[6.31, 2.8, 7.3], [9.19, 8.26, 1.73], [4.38, 9.43, 3.75], [2.12, 5.72, 2.65], [0.18, 8.85, 5.17], [8.5, 1.05, 9.76], [2.83, 4.69, 9.94], [8.1, 4.63, 9.93], [3.1, 4.3, 6.34]], "Zr": [[2.2, 1.91, 1.09], [1.97, 8.75, 1.26], [5.47, 10.24, 7.37], [3.41, 8.16, 8.96], [2.07, 0.88, 5.09], [5.32, 6.57, 0.77], [3.22, 7.36, 5.71], [10.21, 3.67, 1.5], [10.56, 9.32, 9.03]]}}, "density": {"method": "The volume that VASP's r²SCAN+rVV10 gave after the learned potential's quench.", "known_error": "It was 4% from the measured density (root mean square) in 45 oxide glasses and dense films.", "g_per_cm3": 6.55}, "thermal_conductivity": {"method": "Calculated by the harmonic theory of Allen and Feldman, in r²SCAN+rVV10 without spin, by our plane-wave PAW DFT code. That relaxed the cell's atoms again at its volume, to 0.003 eV/Å, and found its force constants by perturbation theory, at 500 eV and Γ. They were interpolated to 4×4×4 wavevectors, with the long-ranged forces of the Born charges. A mode's diffusivity sums its couplings to the others by the heat flux, and we gave that sum's delta function a Gaussian's standard deviation of 1.2 meV, which is four spacings of the lower half of the modes. The modes have Bose–Einstein statistics, and the structure is frozen at every temperature. Anharmonicity, the long free paths of sound waves, any electrons' heat and a film's interfaces are left out.", "known_error": "It usually reads low, and it failed its check on films. For about 55 bulk oxide glasses at room temperature, it gave a median 0.8 of the measured value, and 0.65 to 1.1 for eight in ten. About a quarter of those were measured as diffusivities, which we multiplied by our own heat capacities. For 19 oxide and nitride films the median was 0.8 too, but that range was 0.5 to 1.6, and it predicted the changes between one laboratory's films no better than assuming none. In–Zn and In–Ga–Zn oxides read 0.45 to 0.75, and no oxide of Hf or Zr could be checked. Other temperatures are nearly unchecked, and the cold values can be much lower still, as Si₃N₄'s was at 100 K.", "at_300_k_w_per_m_k": 0.912, "along_x_y_and_z_at_300_k_w_per_m_k": [0.95, 0.894, 0.893], "by_temperature_w_per_m_k": {"100 K": 0.454, "150 K": 0.631, "200 K": 0.758, "250 K": 0.849, "300 K": 0.912, "400 K": 0.991, "500 K": 1.04, "600 K": 1.06}}, "dielectric_response": {"method": "Perturbation theory in r²SCAN+rVV10 by our DFT code, on a shifted 2×2×2 mesh, with the ions' part from the harmonic modes at Γ. One soft mode can dominate that part in a cell.", "known_error": "These weren't themselves checked against measurements. In 356 oxide cells both constants were a median 2% above those of a method in VASP, whose static constant erred by about 25% against measured oxides. That one was 1.6 to 1.8 times too high for five of nine films with much La or Zr, and only 0.4 to 0.6 of the four highest measured constants, those of Nb₂O₅, SrTa₂O₆, LaLuO₃ and a bismuth borate.", "electronic_dielectric_constant": 4.13, "static_dielectric_constant": 21.6, "mean_born_charges_e": {"Al": 3.0, "Hf": 4.8, "O": -2.41, "Y": 3.85, "Zr": 4.96}}, "run_times": ["r²SCAN+rVV10 relaxation, perturbation theory with a field and Allen–Feldman sums in our DFT code (98 atoms): 618 s on 16 vCPUs (AMD EPYC)."]}